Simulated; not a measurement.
{"formula": "Ni12Pt3Al", "space_group": "P4/mmm", "property": "electric field gradients and quadrupole couplings", "method": {"name": "r²SCAN", "program": "dft", "known_error": "In our tests on 74 crystals, none a known magnet or with a U, 83 quadrupole couplings lay typically 10% from the measured ones, but small ones can be far off, and in four salts with nearly degenerate d orbitals Fe's Mössbauer splittings were mostly 1.6 to 3 times too large."}, "notes": ["Spin–orbit coupling is left out, which can move the gradients at and beside Pt. In our tests it moved some heavy elements' by next to nothing, and Bi's in Bi₂Se₃ by over half.", "The gradients are those of the magnetic state, whose order, uneven filling of the orbitals or slight distortion can give a site a gradient or an asymmetry that the structure's symmetry forbids.", "The remaining notes are on the crystal's structure and ground state.", "r²SCAN can give a metal moments that are too large, or that the real one lacks, and can choose the wrong order."], "caution": "Some of these results are doubtful; see the notes after them.", "values": {"sites": null}, "structure": {"cell": {"a": 3.606, "c": 14.347}, "sites": [["Ni", "1a", 0, 0, 0], ["Ni", "1b", 0, 0, 0.5], ["Ni", "2g", 0, 0, 0.2547], ["Ni", "4i", 0, 0.5, 0.1272], ["Ni", "4i", 0, 0.5, 0.3804], ["Pt", "1c", 0.5, 0.5, 0], ["Pt", "2h", 0.5, 0.5, 0.2527], ["Al", "1d", 0.5, 0.5, 0.5]], "relaxed_in": "r²SCAN", "starting_structure": "a calculated one from the Materials Project"}, "ground_state": {"method": "r²SCAN", "program": "dft", "energy_above_hull_meV_per_atom": 39, "magnetic_order": "ferromagnetic"}, "notes_on_the_results": {"notes": ["The gradients are for atoms at rest. Vzz is the tensor's principal value of largest size, in 10²¹ V/m², and η its asymmetry. A site's number counts its element's sites in the structure's order. None is given as a value, since a gradient at Pt didn't settle.", "The gradient at Pt1 didn't settle, since its Vzz of about −0.31 changes by 0.22 on a coarser mesh of k-points.", "The gradient at Pt2 didn't settle, since its Vzz of about +0.76 changes by 0.21 on a coarser mesh of k-points.", "Vzz at other sites: Ni1 +0.60, Ni2 −0.16, Ni3 +1.04, Ni4 −0.63, Ni5 +1.30, Al −0.15.", "At another element's site that isn't called unsure, a coarser mesh of k-points may change the gradient by up to a quarter, or by 0.04 × 10²¹ V/m² where it is small."]}, "run_times": {"this_property": ["r²SCAN single point with electric field gradients, 2 runs (16 atoms, spin-polarised, 800 eV cutoff): 62 s (484 k-points) and 2.4 min (972 k-points) on 16 vCPUs (AMD EPYC)."]}}